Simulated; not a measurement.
{"formula": "Rb3CrNp2S6", "space_group": "C2/m", "property": "band gap", "method": {"name": "HSE06, without phonons or spin–orbit coupling", "program": "dft", "known_error": "We have no test on such magnets, and in our tests on four magnetic dioxides of actinides HSE06 missed the measured gap by 0.3 eV on average."}, "notes": ["Whether the gap is direct is judged in the zone of the magnetic cell, which is twice as large as the crystal's primitive cell and folds its bands.", "HSE06 can open a false gap in a magnetic chalcogenide, pnictide or intermetallic compound of V, Cr, Fe, Co or Ni that is really a metal, or make a real gap far too wide: in one of our tests three times the measured one.", "HSE06 with spin–orbit coupling isn't set up here for magnets.", "Spin–orbit coupling, which is left out, splits a partly filled f shell, and may change this gap markedly.", "The remaining notes are on the crystal's structure and ground state.", "A partly filled 5f shell has several states in r²SCAN, and a calculation can end in one that is up to 0.1 eV per atom above the lowest, with another gap and another ranking of the magnetic orders.", "The ground state's moments on neptunium are the spins alone, without the orbital moments that spin–orbit coupling brings. The real moments on neptunium, and their order, may be quite different, or they may vanish.", "r²SCAN puts the filled 5f levels of neptunium too high and the empty ones too low, so the real gap may be much wider than r²SCAN's.", "The ground state's two gaps alone don't show whether spin–orbit coupling has inverted the bands.", "r²SCAN+rVV10 can choose the wrong magnetic order, or give one to a crystal that really has none."], "caution": "Some of these results are doubtful; see the notes after them.", "structure": {"cell": {"a": 6.988, "b": 11.916, "c": 7.91, "beta": 106.65}, "sites": [["Rb", "2a", 0, 0, 0], ["Rb", "4g", 0, 0.3295, 0], ["Cr", "2d", 0, 0.5, 0.5], ["Np", "4h", 0, 0.1691, 0.5], ["S", "4i", 0.2598, 0, 0.6878], ["S", "8j", 0.2174, 0.3471, 0.6886]], "relaxed_in": "r²SCAN+rVV10", "starting_structure": "a calculated one from the Alexandria database"}, "values": {"band_gap_eV": 1.16, "gap_type": "indirect", "least_direct_gap_eV": 1.27, "band_gap_with_spin_orbit_eV": null}, "ground_state": {"method": "r²SCAN+rVV10", "program": "dft", "energy_above_hull_meV_per_atom": 57, "band_gap_eV": 0.34, "band_gap_with_spin_orbit_eV": 0.18, "magnetic_order": "antiferromagnetic"}, "notes_on_the_results": {"notes": ["HSE06's state is the lower of two that were found with the d or f orbitals filled differently, by 18 meV per atom."]}, "run_times": {"this_property": ["HSE06 single point with band energies (24 atoms, 12 k-points, bands at 8 k-points, spin-polarised): 58 min on 16 vCPUs (Intel Xeon).", "HSE06 single point with band energies (24 atoms, 12 k-points, bands at 8 k-points, spin-polarised): 13 min on 32 vCPUs (Intel Xeon).", "PBEsol+U single point, 2 runs (24 atoms, 9 k-points, spin-polarised): 36 to 97 s each on 4 vCPUs (Intel Xeon).", "PBEsol+U single point (24 atoms, 9 k-points, spin-polarised): 97 s on 16 vCPUs (Intel Xeon).", "PBEsol+U search for the lowest filling of the orbitals (24 atoms, 9 k-points, spin-polarised, light settings): 5.0 min on 4 vCPUs (Intel Xeon).", "Together these used 23 vCPU-hours."]}}